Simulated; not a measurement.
{"formula": "ZnO", "crystal": "ZnO", "space_group": "P6_3mc", "property": "how much a point defect lowers the lattice thermal conductivity", "of": {"defect": "Pd on Zn's site", "site": "2b (0.3333, 0.6667, -0.0003)", "charge": 1, "unpaired_electrons": 3, "guest's_distance_from_that_site_in_r²SCAN_Å": 0.04, "masses_amu": {"Pd": 106.4, "Zn": 65.4}, "1e20_per_cm3_as_percent_of_the_atoms": 0.12}, "series": ["Defects on Zn's site in ZnO, at a charge of +1, as scatterers of heat", "Pd on Zn's site in ZnO, at each charge, as a scatterer of heat", "Pd on Zn's site in different crystals, at a charge of +1, as a scatterer of heat"], "method": {"programs": "VASP 6.6.1 for the forces, phono3py 4.13 for three-phonon scattering and the Boltzmann equation, FourPhonon 1.3 for four-phonon scattering, and our own scripts for the sum over the three lowest branches, isotope scattering (by Tamura's formula), relaxations, force constants and T-matrix", "steps": ["The defect's spin and starting structure were taken from a separate search of ours in VASP, among several structures. By that search's energies in r²SCAN, set against HSE06's band edges, this is its stable charge for Fermi levels from 0 to 1.45 eV above the valence-band top, in a gap of 2.54 eV.", "It was relaxed in r²SCAN in supercells of 72 and 192 sites, and from r²SCAN's structure in HSE06 and in PBEsol in 72, each at that method's own lattice constants, in a uniform background charge, with its spin held. Since one k-point can distort a defect in the small supercell, r²SCAN relaxed it there with 3 symmetric ones, and the force that one alone then leaves was taken out of the other two methods' relaxations. Its distances and stretching constants are given for the large supercell in r²SCAN, and for the small one in the other two. ", "In each of those, force constants were calculated for the guest and its first neighbours, and for any far-moved or spin-bearing atoms and their neighbours, by moves of ±0.02 Å, with symmetry used for equivalent atoms. In r²SCAN's small supercell that was done for the nearest 18 atoms, out to about the second neighbours, and every method takes the outer ones' part from there. HSE06 and PBEsol take the change from the small supercell to the large one from r²SCAN. Further out, to about 9 Å, the change in the force constants comes from the defect's strain and the pure crystal's third-order constants.", "Each phonon's rate of scattering is the T-matrix's, which holds to all orders for one defect in an endless crystal (after Mingo and others, 2010). It's averaged over the defect's orientations, multiplied by the concentration, and added to the phonon's other rates. A rate that is given for a frequency is a weighted mean over the phonons within about 12% of it, each scaled to it as the fourth power (or within about 20% and as the square, for the pure crystal's). So near a sharp resonance it can be far from the rate at that very frequency. Mass and bonds interfere, so their separate parts don't add up to the whole. A resonance here is a frequency at which one scattering channel's phase shift rises through an odd multiple of π/2, where that channel scatters as strongly as it can. It may be sharp or very broad, and is counted only if the shift goes on by at least 0.1π before it falls back. The shifts are found with the crystal's spectrum smoothed over about 0.2% of its highest frequency, so a resonance that needs a sharper feature of that spectrum, such as a flat band's edge, isn't counted. In 200 tests on coarser grids of frequencies and wavevectors, 96% gave the same result within 3%. In the others the lowest resonance moved by up to 60%, or was found on only one grid.", "The pure crystal was relaxed in each method, at 0 K and with no thermal expansion. HSE06's was relaxed in r²SCAN with the hybrid's change in the forces and stress added, as found in a supercell of 72 atoms.", "Its harmonic force constants come from moving each atom by ±0.02 Å, in r²SCAN in a supercell of 192 atoms. HSE06's and PBEsol's are those, plus the method's own difference from r²SCAN in 72 atoms. Each supercell has one k-point, away from Γ, and a cutoff of 420 eV. The dipoles' long-range part has VASP's Born charges in PBEsol, and the electronic permittivity in r²SCAN from our DFT code. It's multiplied by 1.09 in HSE06 and 0.88 in PBEsol, as fitted to their distant force constants.", "Its third- and fourth-order constants were fitted to the forces in small, randomly shaken supercells, in r²SCAN and in PBEsol. HSE06 has no fit of its own. It takes r²SCAN's, with the third order multiplied by 0.94, the ratio of the two methods' cubic forces in one shaken supercell.", "The conductivity is the lattice's alone, with three-phonon, four-phonon and natural isotope scattering, and is a mean over directions unless one is named. Relaxation times were summed over a mesh of 10,625 wavevectors, except in the three lowest branches, which our own script summed over 6,000 distinct ones that crowd towards Γ. There the three- and four-phonon rates are interpolated, with the three-phonon ones near Γ calculated on meshes two and four times as fine. For longer waves than were calculated, both are taken to fall as the square of the frequency. What the full solution of the Boltzmann equation adds to the relaxation times' result was taken from a mesh of 2,025 wavevectors, and the tunnelling between branches was added."], "known_error": "This method missed our pass mark against measurements at 300 K. For 11 impurities that give few free carriers, r²SCAN's added thermal resistivity is typically off by a factor of 1.6, either way, where the mark was 1.5. The worst three are off by 2.5 to 3, and the conductivity itself typically by 22%. Of 21 pairs of their samples that differ clearly, 15 are in the right order. A twelfth impurity gave no result. No oxide is in that check. It's much worse for dopants that give free carriers. For five in Si, 3C-SiC and GaN, the measured added resistivity is typically four times r²SCAN's, and can be far more, probably because the carriers' own scattering is left out. So these values aren't those of a crystal with that many free carriers. The change in the force constants is cut off beyond the nearest atoms, in every method alike. Against r²SCAN's own forces for a frozen sound wave, on ten dopants, that put the bonds' part of the scattering off by about 10% in the middle of the acoustic band, and by a typical factor of 1.5 (2.7 at worst) at the lowest frequencies tested, either way. Against published calculations of 12 defects, r²SCAN's added resistivity is within 40% for nine. For three shallow dopants it's about two to four times smaller than theirs, which we haven't explained."}, "results": {"r²SCAN": {"mean_conductivity_at_300_K_without_free_carriers_W_per_m_K": {"pure": 45.6, "1e17 per cm³": 45.6, "1e18 per cm³": 45.1, "1e19 per cm³": 41.9, "1e20 per cm³": 29.8, "1e21 per cm³": 13.0}, "defects_per_cm3_that_lower_it_by": {"a tenth": 1.3e+19, "half": 2.5e+20}, "with_1e20_defects_per_cm3": {"fall_at_300_K_percent": 35, "added_thermal_resistivity_at_300_K_m_K_per_kW": 12, "conductivity_at_300_K_with_part_of_the_scattering_W_per_m_K": {"the change of mass alone": 40.4, "the change of the bonds alone": 34.6}, "other_conductivities_W_per_m_K": {"across c, at 300 K": {"pure": 44.1, "with_defects": 28.9}, "along c, at 300 K": {"pure": 48.6, "with_defects": 31.5}, "at 200 K": {"pure": 77.9, "with_defects": 42.9}, "at 400 K": {"pure": 31.5, "with_defects": 22.7}, "at 600 K": {"pure": 18.9, "with_defects": 15.1}, "with boundaries that limit free paths to 20 nm, at 300 K": {"pure": 11.0, "with_defects": 9.21}, "with boundaries that limit free paths to 100 nm, at 300 K": {"pure": 22.2, "with_defects": 16.1}, "with boundaries that limit free paths to 1000 nm, at 300 K": {"pure": 36.3, "with_defects": 23.6}}, "below_which_half_of_the_heat_is_carried_by_relaxation_times_at_300_K": {"frequency_THz": {"pure": 2.4}, "free_path_nm": {"pure": 98}}, "mean_scattering_rates_of_phonons_at_300_K_per_ns": {"1.5 THz": {"by_the_defects": 8.4, "by_their_mass_alone": 0.51, "by_their_bonds_alone": 2.7, "in_the_pure_crystal": 14}, "2 THz": {"by_the_defects": 100, "by_their_mass_alone": 2.5, "by_their_bonds_alone": 19, "in_the_pure_crystal": 22}, "3 THz": {"by_the_defects": 40, "by_their_mass_alone": 17, "by_their_bonds_alone": 39, "in_the_pure_crystal": 72}, "4 THz": {"by_the_defects": 39, "by_their_mass_alone": 13, "by_their_bonds_alone": 33, "in_the_pure_crystal": 120}}}, "lowest_resonance": {"frequency_THz": 2.0}, "the_guest's_neighbours": [{"to": "3 O", "distance_Å": 2.06, "stretching_constant_eV_per_Å2": 7.4}, {"to": "1 O", "distance_Å": 2.08, "stretching_constant_eV_per_Å2": 6.8}], "Zn's_neighbours_in_the_pure_crystal": [{"to": "3 O", "distance_Å": 1.97, "stretching_constant_eV_per_Å2": 6.0}, {"to": "1 O", "distance_Å": 1.98, "stretching_constant_eV_per_Å2": 5.6}], "principal_stiffnesses_against_moving_that_atom_alone_eV_per_Å2": {"Pd": [10.3, 11.8, 11.8], "Zn in the pure crystal": [10.8, 11.5, 11.5]}}, "HSE06": {"mean_conductivity_at_300_K_without_free_carriers_W_per_m_K": {"pure": 51.5, "1e17 per cm³": 51.5, "1e18 per cm³": 51.2, "1e19 per cm³": 48.7, "1e20 per cm³": 36.9, "1e21 per cm³": 17.7}, "defects_per_cm3_that_lower_it_by": {"a tenth": 2.1e+19, "half": 3.6e+20}, "with_1e20_defects_per_cm3": {"fall_at_300_K_percent": 28, "added_thermal_resistivity_at_300_K_m_K_per_kW": 7.7, "conductivity_at_300_K_with_part_of_the_scattering_W_per_m_K": {"the change of mass alone": 45.5, "the change of the bonds alone": 44.6}, "other_conductivities_W_per_m_K": {"across c, at 300 K": {"pure": 50.4, "with_defects": 36.3}, "along c, at 300 K": {"pure": 53.7, "with_defects": 38.1}, "at 200 K": {"pure": 88.8, "with_defects": 55.4}, "at 400 K": {"pure": 35.4, "with_defects": 27.4}, "at 600 K": {"pure": 21.1, "with_defects": 17.8}, "with boundaries that limit free paths to 20 nm, at 300 K": {"pure": 11.0, "with_defects": 9.37}, "with boundaries that limit free paths to 100 nm, at 300 K": {"pure": 22.6, "with_defects": 17.1}, "with boundaries that limit free paths to 1000 nm, at 300 K": {"pure": 39.1, "with_defects": 27.4}}, "below_which_half_of_the_heat_is_carried_by_relaxation_times_at_300_K": {"frequency_THz": {"pure": 2.3}, "free_path_nm": {"pure": 140}}, "mean_scattering_rates_of_phonons_at_300_K_per_ns": {"1.5 THz": {"by_the_defects": 2.1, "by_their_mass_alone": 0.43, "by_their_bonds_alone": 0.69, "in_the_pure_crystal": 11}, "2 THz": {"by_the_defects": 17, "by_their_mass_alone": 2.0, "by_their_bonds_alone": 2.6, "in_the_pure_crystal": 18}, "3 THz": {"by_the_defects": 42, "by_their_mass_alone": 21, "by_their_bonds_alone": 32, "in_the_pure_crystal": 66}, "4 THz": {"by_the_defects": 36, "by_their_mass_alone": 15, "by_their_bonds_alone": 25, "in_the_pure_crystal": 130}}}, "lowest_resonance": {"frequency_THz": 2.4}, "the_guest's_neighbours": [{"to": "3 O", "distance_Å": 2.04, "stretching_constant_eV_per_Å2": 8.0}, {"to": "1 O", "distance_Å": 2.06, "stretching_constant_eV_per_Å2": 7.4}], "Zn's_neighbours_in_the_pure_crystal": [{"to": "3 O", "distance_Å": 1.98, "stretching_constant_eV_per_Å2": 5.6}, {"to": "1 O", "distance_Å": 1.99, "stretching_constant_eV_per_Å2": 5.2}], "principal_stiffnesses_against_moving_that_atom_alone_eV_per_Å2": {"Pd": [11.6, 13.3, 13.3], "Zn in the pure crystal": [10.6, 11.4, 11.4]}}, "PBEsol": {"mean_conductivity_at_300_K_without_free_carriers_W_per_m_K": {"pure": 44.0, "1e17 per cm³": 43.9, "1e18 per cm³": 43.4, "1e19 per cm³": 39.8, "1e20 per cm³": 28.0, "1e21 per cm³": 12.3}, "defects_per_cm3_that_lower_it_by": {"a tenth": 1.1e+19, "half": 2.3e+20}, "with_1e20_defects_per_cm3": {"fall_at_300_K_percent": 36, "added_thermal_resistivity_at_300_K_m_K_per_kW": 13, "conductivity_at_300_K_with_part_of_the_scattering_W_per_m_K": {"the change of mass alone": 39.0, "the change of the bonds alone": 31.7}, "other_conductivities_W_per_m_K": {"across c, at 300 K": {"pure": 42.8, "with_defects": 27.1}, "along c, at 300 K": {"pure": 46.3, "with_defects": 29.8}, "at 200 K": {"pure": 75.2, "with_defects": 40.3}, "at 400 K": {"pure": 30.4, "with_defects": 21.3}, "at 600 K": {"pure": 17.9, "with_defects": 14.1}, "with boundaries that limit free paths to 20 nm, at 300 K": {"pure": 10.4, "with_defects": 8.62}, "with boundaries that limit free paths to 100 nm, at 300 K": {"pure": 20.8, "with_defects": 15.0}, "with boundaries that limit free paths to 1000 nm, at 300 K": {"pure": 34.5, "with_defects": 22.0}}, "below_which_half_of_the_heat_is_carried_by_relaxation_times_at_300_K": {"frequency_THz": {"pure": 2.2}, "free_path_nm": {"pure": 110}}, "mean_scattering_rates_of_phonons_at_300_K_per_ns": {"1.5 THz": {"by_the_defects": 18, "by_their_mass_alone": 0.56, "by_their_bonds_alone": 4.3, "in_the_pure_crystal": 13}, "2 THz": {"by_the_defects": 130, "by_their_mass_alone": 2.9, "by_their_bonds_alone": 52, "in_the_pure_crystal": 22}, "3 THz": {"by_the_defects": 40, "by_their_mass_alone": 16, "by_their_bonds_alone": 40, "in_the_pure_crystal": 77}, "4 THz": {"by_the_defects": 39, "by_their_mass_alone": 11, "by_their_bonds_alone": 36, "in_the_pure_crystal": 120}}}, "lowest_resonance": {"frequency_THz": 1.9}, "the_guest's_neighbours": [{"to": "4 O", "distance_Å": 2.06, "stretching_constant_eV_per_Å2": 6.8}], "Zn's_neighbours_in_the_pure_crystal": [{"to": "4 O", "distance_Å": 1.97, "stretching_constant_eV_per_Å2": 5.6}], "principal_stiffnesses_against_moving_that_atom_alone_eV_per_Å2": {"Pd": [9.5, 10.4, 10.4], "Zn in the pure crystal": [10.4, 10.9, 10.9]}}}, "agreement": "At 300 K, 1e20 of these defects per cm³ lower the mean conductivity by 35% in r²SCAN, 28% in HSE06 and 36% in PBEsol. So the methods roughly agree on the added resistivity, whose largest value is 1.67 times the smallest. Beside that of the Zn that it replaces, the guest's mean stiffness is the same in r²SCAN, 14% higher in HSE06 and 6% lower in PBEsol, so they disagree on that change's sign. In r²SCAN and PBEsol the change of the bonds alone scatters more than that of mass; in HSE06 the changes of mass and of the bonds scatter about equally. The lowest resonance is at 2.0 THz in r²SCAN, 2.4 THz in HSE06 and 1.9 THz in PBEsol.", "structure": {"host": {"cell_in_Å": {"r²SCAN": {"a": 3.241, "c": 5.22}, "HSE06": {"a": 3.255, "c": 5.244}, "PBEsol": {"a": 3.236, "c": 5.225}}, "sites_in_r²SCAN": [["Zn", "2b", 0.3333, 0.6667, -0.0003], ["O", "2b", 0.3333, 0.6667, 0.3793]], "starting_structure": "a measured one from the Crystallography Open Database"}, "the_guest's_place_in_r²SCAN_as_fractions_of_the_cell": [0.331, 0.665, 0.992], "nearby_atoms_in_r²SCAN_in_Å_from_the_guest_with_x_along_a_and_y_in_the_plane_of_a_and_b": [["Pd", 0.0, 0.0, 0.0], ["O", 1.71, -0.98, -0.62], ["O", -1.71, -0.98, -0.62], ["O", 0.01, 1.97, -0.62], ["O", 0.0, 0.0, 2.08], ["O", 0.0, 0.0, -3.16], ["Zn", 1.65, -0.94, -2.63], ["Zn", -1.64, -0.95, -2.63], ["Zn", 0.0, 1.9, -2.63], ["Zn", 1.64, -2.86, 0.05], ["Zn", -3.29, 0.02, 0.05], ["Zn", -1.65, -0.95, 2.68], ["Zn", -1.63, -2.86, 0.05], ["Zn", 1.66, -0.95, 2.68], ["Zn", -1.65, 2.85, 0.05], ["Zn", 0.0, 1.91, 2.68], ["Zn", 3.3, 0.02, 0.05], ["Zn", 1.67, 2.85, 0.05]]}, "notes": {"on all the methods": ["These values are for this defect alone, spread at random, with no clusters or precipitates. The higher concentrations may be far more than the crystal can dissolve.", "A charged defect comes with free carriers or with other defects that balance its charge, and their own scattering is left out, as is any heat that carriers conduct. For a shallow dopant, the free carriers can scatter more than the dopant does.", "The charge's pull on the ions is included only within the supercell. In 16 tests in r²SCAN, carrying it on to 11 Å by Coulomb's law typically raised the added resistivity by about 10% (from −4 to +21%), so it's probably a little low here, unless other charges screen that pull. The rates at the lowest frequencies typically rose by half, and at most nearly threefold, while some others fell. In 56 more tests it moved the lowest resonance by over 10% in about a tenth, and at most by a factor of two.", "Scattering by the defect's spin, or by its hopping between equivalent distortions, is left out.", "Spin–orbit coupling is left out.", "In r²SCAN, the added resistivity at 1e20 per cm³ changes by 4% without the finest mesh of wavevectors, by relaxation times, and by 3.8% if the second neighbours' own force constants come from the strain alone.", "The pure crystal's own force constants and scattering rates were calculated once beforehand, in 715 core-hours, which the runs below leave out.", "VASP prints its BRMIX warning once in a charged cell's first, rough run, since that starts from neutral atoms' density. That one is harmless."]}, "run_times": ["r²SCAN relaxation in VASP, 3 runs (72 to 192 atoms): 1,407 to 10,538 s each on 32 vCPUs (AMD EPYC, Intel Xeon).", "r²SCAN relaxation in VASP (72 atoms): 365 s on 16 vCPUs (AMD EPYC).", "r²SCAN force constants in VASP, 7 runs (72 atoms): 1,472 to 2,461 s each on 16 vCPUs (AMD EPYC).", "the change in the force constants, and the supercell's stability, 8 runs: 1 to 3 s each on 4 vCPUs (AMD EPYC, Intel Xeon).", "r²SCAN force constants in VASP, 3 runs (192 atoms): 7,139 to 12,257 s each on 32 vCPUs (AMD EPYC).", "the T-matrix, and the Boltzmann equation in phono3py, 3 runs: 207 to 313 s each on 16 vCPUs (AMD EPYC, Intel Xeon).", "the scattering's phase shifts, for any resonances, 3 runs: 73 to 75 s each on 16 vCPUs (AMD EPYC, Intel Xeon).", "HSE06 relaxation in VASP (72 atoms): 2,136 s on 32 vCPUs (Intel Xeon).", "HSE06 single point, with the orbitals' phases, in VASP (72 atoms): 755 s on 32 vCPUs (AMD EPYC).", "HSE06 force constants in VASP, 3 runs (72 atoms): 3,520 to 4,270 s each on 32 vCPUs (AMD EPYC, Intel Xeon).", "PBEsol relaxation in VASP (72 atoms): 453 s on 16 vCPUs (Intel Xeon).", "PBEsol force constants in VASP (72 atoms): 1,816 s on 16 vCPUs (AMD EPYC)."]}